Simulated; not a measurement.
{"formula": "Ag4Mn3O8", "space_group": "R32", "property": "Bader charges", "method": {"name": "r²SCAN+U (U = 1.7 eV on Mn), with Bader's analysis of the density", "program": "our DFT code", "known_error": "In our tests on over 100 crystals, our DFT code's and VASP's mean charges of an element differed by 0.01 e in the median, and by about 0.3 e at most, in perchlorates, where our DFT code's match a calculation with all the electrons."}, "notes": ["Sites are numbered by element in the order of the structure's list, and are given only where an element's atoms differ by 0.05 e or more.", "A Bader charge is not an oxidation state: in a salt it's usually smaller, and in an alloy it also counts how the atoms share the space.", "Our own script averages the atoms' charges, and gives any maximum of the density on a bond between two like atoms of a non-metal or metalloid to those atoms.", "The remaining notes are on the crystal's structure and ground state.", "In our tests on oxides, the gap in r²SCAN with a U missed measured ones by 0.5 eV on average, and was about as often too wide as too narrow.", "r²SCAN+U can choose the wrong magnetic order, or give one to a crystal that really has none."], "values": {"mean_charges_e": {"Ag": 0.65, "Mn": 1.98, "O": -1.07}, "charges_of_unlike_sites_e": {"Ag1": 0.6, "Ag2": 0.64, "Ag3": 0.66, "Ag4": 0.65, "O1": -1.11, "O2": -1.1, "O3": -1.06, "O4": -1.06, "O5": -1.05, "O6": -1.05}, "mean_basin_volumes_Å3": {"Ag": 17.1, "Mn": 6.8, "O": 11.0}}, "structure": {"cell": {"a": 12.653, "c": 15.279}, "sites": [["Ag", "3a", 0, 0, 0], ["Ag", "9e", 0.337, 0, 0.5], ["Ag", "18f", 0.0377, 0.1549, 0.5964], ["Ag", "18f", 0.0661, 0.5253, 0.6439], ["Mn", "9d", 0.5402, 0, 0], ["Mn", "9e", 0.7054, 0, 0.5], ["Mn", "18f", 0.0548, 0.9027, 0.1946], ["O", "6c", 0, 0, 0.2623], ["O", "18f", 0.0143, 0.7574, 0.7456], ["O", "18f", 0.0506, 0.5607, 0.7823], ["O", "18f", 0.0507, 0.8359, 0.4209], ["O", "18f", 0.0507, 0.1428, 0.8654], ["O", "18f", 0.0589, 0.2455, 0.272]], "relaxed_in": "r²SCAN+U (U = 1.7 eV on Mn)", "starting_structure": "a calculated one from the Materials Project"}, "ground_state": {"method": "r²SCAN+U", "program": "our DFT code", "energy_above_hull_meV_per_atom": 0, "magnetic_order": "ferromagnetic"}, "run_times": {"this_property": ["Our DFT code, r²SCAN+U single point with Bader charges (60 atoms, 80 k-points, spin-polarised): 3.1 min on 16 vCPUs (AMD EPYC)."]}}